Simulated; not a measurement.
{"formula": "Mg2SiO4", "space_group": "Imma", "property": "point defect", "of": {"defect": "Si on Mg's site", "site": ["Mg", "8g", 0.25, 0.6275, 0.25]}, "method": {"name": "DD-RSH-CAM supercell at one k-point, with the atoms held where r²SCAN left them after a search in PBEsol, and corrected for its size", "program": "VASP 6.6.1, with our DFT code for the band gap and the permittivities, and pydefect 0.10.1 for the correction", "known_error": "This sort of defect wasn't checked systematically, but donors' levels deeper than 0.1 eV were 0.4 eV from measured ones on average, and anion vacancies' 0.2 eV."}, "notes": ["Only the nearest neighbours are listed, so longer bonds may be left out.", "In our tests on nine oxides of Zn, Cd or main-group metals, DD-RSH-CAM's gap was always wider than the measured one, by 0.7 eV on average. So this gap may be too wide, and levels may lie nearer one edge or both than is given.", "The remaining notes are on the crystal's structure and ground state.", "The measured crystal that matches it was made under high pressure, and may be only metastable at normal pressure.", "A real form can lie above another if it is made at high pressure or temperature. DFT can also misrank two forms, as r²SCAN puts rutile above anatase, and hcp Co above bcc.", "The gap in r²SCAN is typically 20 to 30% too narrow, by our tests."], "caution": "Some of these results are doubtful; see the notes after them.", "structure": {"cell": {"a": 5.7, "b": 11.439, "c": 8.248}, "sites": [["Mg", "4a", 0, 0, 0], ["Mg", "4e", 0, 0.25, 0.0289], ["Mg", "8g", 0.25, 0.6275, 0.25], ["Si", "8h", 0, 0.1198, 0.3831], ["O", "4e", 0, 0.25, 0.2828], ["O", "4e", 0, 0.25, 0.7826], ["O", "8h", 0, 0.0098, 0.2553], ["O", "16j", 0.239, 0.1227, 0.4926]], "relaxed_in": "r²SCAN", "starting_structure": "a measured one from the Crystallography Open Database"}, "values": {"host_band_gap_eV": 8.85, "stable_charges": [2, 0], "further_charges_may_be_stable": true, "transition_levels": [{"charges": "+2/0", "above_valence_band_eV": 6.1, "below_conduction_band_eV": 2.74}]}, "ground_state": {"method": "r²SCAN", "program": "our DFT code", "energy_above_hull_meV_per_atom": 38, "magnetic_order": "none"}, "notes_on_the_results": {"notes": ["Charges from +2 to 0 were calculated, in a supercell of 112 atoms whose images lie 10.0 Å apart. There, at one mean-value k-point, away from Γ, VASP relaxed eleven defect structures with PBEsol, and then, with r²SCAN, the best at each charge that the defect held. A relaxation stops, often at its first step in the second functional, once it is predicted to gain under 4 meV more in the first or 8 meV in the second, and that gain is counted. One that runs out of steps may have up to 50 meV left. The size correction (after Kumagai and Oba) uses a static permittivity of 7.4 to 7.9 by axis. Of three sites it is on the one that is lowest at a charge of +2, by 0.65 and 1.15 eV in PBEsol. Its other charges were started only there, and on another site its levels may differ.", "VASP then ran DD-RSH-CAM on three of the defect's structures and on the perfect cell, with the atoms held. Those are the states that were stable in r²SCAN or might become so, and the hybrid hasn't tested any other charge. The valence-band top is the perfect cell's highest level, moved by r²SCAN's step from its k-point to the true top, and the gap of 8.8 eV is DD-RSH-CAM's by our DFT code. DD-RSH-CAM's share of exact exchange falls from 100% at short range to 35% at long range, which is the inverse of the crystal's electronic permittivity, and is half way between at 0.3 Å.", "As the Fermi level rises through the gap, the defect's charge goes from +2 to 0. (+2/0) lies 6.10 eV above the valence-band top and 2.74 eV below the conduction-band bottom. It takes more than one electron at once (negative U), and there the charge +1 lies 0.17 eV higher. No negative state was found to be stable in the gap.", "Counting from the valence-band top, the study from r²SCAN's energies, in HSE06's gap of 6.6 eV, has (+2/0) at 4.71 eV. That puts (+2/0) 1.92 eV below HSE06's conduction-band bottom.", "At a charge of +2, it has 6 O at 1.75 to 1.93 Å, where Mg had 6 O at 2.02 to 2.12 Å. At a charge of 0, it has 3 O at 1.76 to 2.29 Å, where Mg had 6 O at 2.02 to 2.12 Å (of which 3 O are now 2.33 to 2.67 Å away), and lies 0.3 Å off the site.", "At a charge of +2, DD-RSH-CAM leaves a force of 0.9 eV/Å, net of any in the perfect cell, on an atom, so that state might gain up to some tenths of an eV by relaxing.", "No run was made at a negative charge, since the search stops where PBEsol shows no level of the defect's own for more electrons, so such a state isn't ruled out.", "The remaining notes are on the crystal's structure and ground state.", "The crystal lies 38 meV per atom above another structure of this formula, a measured one (COD 9014297) in space group Pnma."]}, "run_times": {"this_property": ["Our DFT code, r²SCAN DFPT permittivity and Born charges with their ground state (28 atoms, 32 k-points, further k-points of its own for the field's response): 10 s on 16 vCPUs (AMD EPYC).", "Our DFT code, RPA@r²SCAN dielectric matrix at one q-point with its ground state (28 atoms, 3 k-points, 1,122 empty bands, 150 eV screening cutoff): 27 s on 16 vCPUs (AMD EPYC).", "Our DFT code, DD-RSH-CAM single point (28 atoms, 32 k-points): 57 s on 16 vCPUs (AMD EPYC).", "Our DFT code, r²SCAN single point (28 atoms, 32 k-points): 9 s on 4 vCPUs (Intel Xeon 6975P-C).", "Our DFT code, HSE06 single point (28 atoms, 32 k-points): 71 s on 16 vCPUs (AMD EPYC).", "Our DFT code, r²SCAN single point with band energies (28 atoms, 75 k-points, bands at 4 k-points): 12 s on 4 vCPUs (Intel Xeon 6975P-C).", "Our DFT code, r²SCAN DFPT Γ-point phonons, permittivity and Born charges with their ground state (28 atoms, 32 k-points, further k-points of its own for the field's response): 82 s on 4 vCPUs (AMD EPYC 9R05).", "pydefect, finite-size charge corrections, 10 runs: 2 to 3 s each on 4 vCPUs (Intel Xeon), summing to 24 s.", "Its runs, timed or not, include those on the perfect crystal, and the semilocal search for the defect's structures."]}}